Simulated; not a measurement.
{"formula": "NaAlF4", "space_group": "P2_1/c", "property": "refractive index and optical absorption", "method": {"name": "r²SCAN by independent particles, moved to HSE06's gap, without excitons, local fields, phonons or spin–orbit coupling", "program": "dft", "known_error": "In our tests on 54 crystals with direct gaps over 1.2 eV, it missed the refractive index measured below the gap by 3% on average, while Abbe numbers were about a quarter too high, and absorption near the edge was often only half the measured."}, "notes": ["The onsets rest on HSE06's gap, which is too narrow in such halides, and leave out excitons, which lower a real edge and so take back part of that error. In our tests on five, that gap lay from 1.5 eV under the measured edge of absorption to 0.3 above it.", "The remaining notes are on the crystal's structure and ground state.", "The gap of a halide in r²SCAN is typically 25 to 35% too narrow, by our tests."], "caution": "The crystal's structure or ground state is in some doubt; see the notes after the results.", "structure": {"cell": {"a": 5.724, "b": 4.741, "c": 5.266, "beta": 106.78}, "sites": [["Na", "2a", 0, 0, 0], ["Al", "2d", 0.5, 0, 0.5], ["F", "4e", 0.2034, 0.1339, 0.4117], ["F", "4e", 0.4043, 0.725, 0.6996]], "relaxed_in": "r²SCAN", "starting_structure": "a calculated one from the Alexandria database"}, "values": {"refractive_index_at_long_wavelengths": 1.35, "electronic_permittivity": 1.82, "refractive_index_at_589_nm": 1.35, "birefringence_at_long_wavelengths": 0.007, "birefringence_at_589_nm": 0.007, "abbe_number": 140, "onset_of_direct_absorption_at_1_per_μm_eV": 9.48, "onset_above_band_gap_eV": 0.08, "onset_of_direct_absorption_at_10_per_μm_eV": 10.55, "direct_absorption_at_589_nm_per_μm": 0, "efficiency_of_an_ideal_solar_cell_0.5_μm_thick_by_direct_absorption_percent": 0.0}, "ground_state": {"method": "r²SCAN", "program": "dft", "energy_above_hull_meV_per_atom": 11, "magnetic_order": "none"}, "notes_on_the_results": {"notes": ["Every transition is moved up by 1.41 eV, which makes the least direct gap 9.40 eV, as in HSE06. That is also its band gap.", "The transition across r²SCAN's least direct gap, at Γ, is allowed: its Kane energy 2|p|²/m is 1.51 eV, as a mean over polarisations.", "Some polarisation reaches 1 per μm at 9.41 eV, and at 10.19 eV all of them do, a spread of 0.78 eV. The first polarisation lies at 11° from c and the last at 28° from a, 90° apart.", "The remaining notes are on the crystal's structure and ground state.", "Another structure of this formula, a measured one (COD 1507767) in space group Cmcm, lies 9 meV per atom below the crystal."]}, "run_times": {"this_property": ["HSE06 single point with band energies (12 atoms, 36 k-points, bands at 6 k-points): 9 s on 16 vCPUs (Intel Xeon).", "r²SCAN single point with independent-particle optics (12 atoms, 120 k-points, 60-point k-mesh for the optics, 79 bands, k·p interpolation between the k-points): 28 s on 4 vCPUs (Intel Xeon).", "r²SCAN single point with independent-particle optics (12 atoms, 120 k-points, 1 k-point for the optics, 27 empty bands): 14 s on 4 vCPUs (Intel Xeon).", "Together these used 5.2 vCPU-minutes."]}}